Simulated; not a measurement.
{"material": "amorphous Ta₀.₇Y₀.₃O₂.₂ on 4H-SiC", "family": "amorphous insulators on GaN and silicon carbide", "design": {"channel": "4H-SiC", "host": "Ta", "guest": "Y", "share": 0.3, "nitrogen": 0}, "what": "one cell of amorphous Ta₀.₇Y₀.₃O₂.₂", "formula": "Ta21Y9O66", "method": "Quenched from the melt with the learned potential PET-MAD, which also gave the vibrations, and relaxed with its cell in r²SCAN (our DFT code). The gap with vibrations is from one snapshot, so its difference from the gap at rest is noisy. A gap is at Γ. It passes over one filled level for every 20 anions, and up to as many empty ones that are spread over fewer than ten atoms. The optical permittivity is from r²SCAN in VASP.", "check_against_measurements": {"summary": "Barriers for holes were compared with 18 photoemission values from three groups, mostly of simple oxides on GaN. A change of insulator within one group's values was 0.63 eV off, against 1.03 eV for predicting no change, but among the metal oxides alone it was hardly better than predicting no change. Barriers for electrons failed the same check (1.6 eV off, no better than no change), and oxynitrides, the interface's own dipole and the other properties are unchecked.", "properties": {"barrier for holes": {"bar": "missed, with an error in a change of 0.63 eV, where 0.5 was allowed and predicting no change gives 1.03", "least_change_taken_as_resolved": "0.65 eV"}}, "failed": {"barrier for electrons": "an error in a change of 1.63 eV, against a bar of 0.50 and 1.60 for predicting no change"}}, "known_limit": "Against 12 measured cases on GaN and SiC, ten of this method's conduction edges were within about 0.8 eV, as often high as low. MgO's was about 3 eV too low, and that of an oxide of Al and Ti 1.5 eV too high. So a change in the barrier for electrons between insulators was no better than predicting none.", "caveats": ["By our own rule, a cell is partly crystallised if its cations' strongest Bragg peak is over half a perfect crystal's. Glassy ones have 0.15 to 0.4 of it, and some lie between.", "The hybrid's gaps of these glasses can miss those of real films by about 2 eV either way. Silica's is 9.9 eV against a measured 8.9 (Afanas'ev and Stesmans, 2000), and MgO's barriers on GaN are 2.3 eV for holes and 0.1 for electrons, against a measured 1.2 and 2.8 (Supardan and colleagues, 2019)."], "quench_ps": 13.8, "partly_crystallised": false, "density_g_cm3": 6.426, "optical_permittivity_zz": 3.655, "gap_ev": {"r2scan": 4.092, "hse06": 5.148, "dielectric_dependent_pbe0": 6.133, "dielectric_dependent_pbe0_with_vibrations": 5.705}, "cations": {"Ta": {"anions_around": 5.333, "median_bond_angstrom": 1.961}, "Y": {"anions_around": 6.778, "median_bond_angstrom": 2.321}}, "largest_force_left_ev_angstrom": 0.034, "structure_from_learned_potential": {"lattice_angstrom": [[11.343, 0.0, 0.0], [0.0, 11.343, 0.0], [0.0, 0.0, 11.343]], "sites_fractional": [["Ta", 0.3602, 0.6208, 0.4931], ["O", 0.0374, 0.7785, 0.0123], ["Ta", 0.7038, 0.6516, 0.5186], ["O", 0.0964, 0.3298, 0.969], ["O", 0.3185, 0.7744, 0.464], ["O", 0.9366, 0.3476, 0.147], ["Ta", 0.7233, 0.4297, 0.77], ["Ta", 0.5347, 0.1819, 0.03], ["Ta", 0.1175, 0.1529, 0.6192], ["Ta", 0.0679, 0.0558, 0.2442], ["Ta", 0.4325, 0.5967, 0.7907], ["Y", 0.8995, 0.0273, 0.4572], ["Y", 0.2252, 0.7492, 0.2976], ["O", 0.534, 0.6097, 0.5174], ["O", 0.0554, 0.605, 0.709], ["O", 0.2729, 0.7191, 0.1053], ["O", 0.8109, 0.9581, 0.8551], ["O", 0.6595, 0.7145, 0.3606], ["Ta", 0.036, 0.1672, 0.9394], ["O", 0.0314, 0.6905, 0.2565], ["O", 0.8649, 0.7194, 0.8453], ["O", 0.2676, 0.1279, 0.7052], ["O", 0.678, 0.2362, 0.3237], ["O", 0.9538, 0.9947, 0.119], ["O", 0.0641, 0.4552, 0.2992], ["O", 0.2092, 0.7337, 0.8717], ["Ta", 0.0378, 0.7102, 0.8257], ["O", 0.6086, 0.07, 0.9207], ["O", 0.5884, 0.6248, 0.1138], ["Y", 0.569, 0.3332, 0.4736], ["O", 0.7314, 0.7599, 0.6353], ["O", 0.8538, 0.4154, 0.3884], ["O", 0.9966, 0.9164, 0.3255], ["O", 0.2161, 0.3068, 0.2814], ["O", 0.7453, 0.985, 0.341], ["Ta", 0.3482, 0.155, 0.2804], ["O", 0.8901, 0.4061, 0.7159], ["O", 0.6886, 0.2801, 0.8058], ["O", 0.7382, 0.279, 0.5702], ["O", 0.0707, 0.5626, 0.9288], ["Y", 0.7687, 0.9967, 0.0414], ["O", 0.396, 0.9511, 0.9463], ["O", 0.3343, 0.6178, 0.6625], ["O", 0.0781, 0.0146, 0.5556], ["Ta", 0.0968, 0.3463, 0.1487], ["O", 0.557, 0.4978, 0.758], ["O", 0.4359, 0.25, 0.3718], ["Ta", 0.8407, 0.8655, 0.7316], ["O", 0.6177, 0.3133, 0.0645], ["O", 0.3463, 0.4397, 0.4789], ["Y", 0.7465, 0.6712, 0.0109], ["O", 0.8214, 0.8067, 0.1299], ["O", 0.1949, 0.2534, 0.5129], ["O", 0.4938, 0.2635, 0.6478], ["O", 0.8804, 0.155, 0.9693], ["O", 0.1125, 0.0263, 0.9185], ["O", 0.9573, 0.2099, 0.5556], ["Ta", 0.2207, 0.6038, 0.0031], ["O", 0.1942, 0.4833, 0.1116], ["O", 0.7324, 0.5032, 0.5917], ["O", 0.8616, 0.6443, 0.4456], ["O", 0.1097, 0.1714, 0.1154], ["Ta", 0.9798, 0.8291, 0.1601], ["O", 0.4927, 0.7408, 0.8261], ["Y", 0.0787, 0.4249, 0.7837], ["Ta", 0.1865, 0.4063, 0.4272], ["O", 0.8241, 0.5591, 0.1941], ["O", 0.6099, 0.4636, 0.3177], ["Ta", 0.3656, 0.2544, 0.7476], ["O", 0.0515, 0.4247, 0.5339], ["O", 0.4314, 0.2302, 0.8946], ["Ta", 0.5627, 0.6134, 0.2716], ["O", 0.2023, 0.5855, 0.4199], ["Ta", 0.8838, 0.3589, 0.5475], ["Ta", 0.617, 0.081, 0.3374], ["O", 0.8079, 0.9908, 0.6237], ["O", 0.7536, 0.5027, 0.9089], ["Ta", 0.536, 0.9105, 0.8748], ["O", 0.9692, 0.1522, 0.325], ["O", 0.2705, 0.3863, 0.75], ["O", 0.6216, 0.0859, 0.1451], ["O", 0.651, 0.839, 0.9723], ["O", 0.4535, 0.0277, 0.2999], ["O", 0.4032, 0.634, 0.3076], ["Y", 0.2217, 0.8916, 0.9924], ["O", 0.0523, 0.2155, 0.7718], ["O", 0.5621, 0.9582, 0.7226], ["O", 0.2119, 0.0719, 0.3302], ["Y", 0.658, 0.1219, 0.683], ["Y", 0.7499, 0.3618, 0.201], ["Ta", 0.9289, 0.5611, 0.317], ["O", 0.3904, 0.1816, 0.1215], ["O", 0.3567, 0.5419, 0.9284], ["O", 0.1572, 0.9018, 0.1765], ["O", 0.0054, 0.8492, 0.7266], ["O", 0.5953, 0.1074, 0.4975]]}, "structure_after_r2scan": {"lattice_angstrom": [[11.254, 0.199, -0.054], [0.199, 11.537, 0.154], [-0.054, 0.154, 11.263]], "sites_fractional": [["Ta", 0.3597, 0.6128, 0.4927], ["O", 0.0311, 0.7846, 0.0059], ["Ta", 0.7049, 0.6531, 0.5162], ["O", 0.0927, 0.3255, 0.9687], ["O", 0.3129, 0.7647, 0.4652], ["O", 0.9365, 0.3477, 0.1497], ["Ta", 0.7267, 0.4352, 0.7782], ["Ta", 0.5326, 0.1894, 0.0301], ["Ta", 0.1234, 0.1548, 0.6239], ["Ta", 0.0745, 0.0467, 0.2439], ["Ta", 0.4342, 0.6094, 0.7959], ["Y", 0.9144, 0.0231, 0.4636], ["Y", 0.2183, 0.7453, 0.2991], ["O", 0.5356, 0.6043, 0.5105], ["O", 0.0442, 0.6018, 0.7087], ["O", 0.2638, 0.7069, 0.1053], ["O", 0.8037, 0.9607, 0.8532], ["O", 0.6553, 0.7137, 0.3552], ["Ta", 0.0345, 0.1644, 0.9409], ["O", 0.0268, 0.6881, 0.2528], ["O", 0.8565, 0.721, 0.846], ["O", 0.2744, 0.129, 0.7137], ["O", 0.6888, 0.24, 0.3235], ["O", 0.9494, 0.9949, 0.1238], ["O", 0.0679, 0.4532, 0.2961], ["O", 0.2048, 0.7243, 0.8676], ["Ta", 0.0305, 0.7062, 0.8233], ["O", 0.6008, 0.0755, 0.9218], ["O", 0.5835, 0.6299, 0.1107], ["Y", 0.5639, 0.3327, 0.47], ["O", 0.7265, 0.7642, 0.6275], ["O", 0.8549, 0.4191, 0.3889], ["O", 0.0098, 0.9096, 0.3294], ["O", 0.2151, 0.2969, 0.2838], ["O", 0.7542, 0.9901, 0.3519], ["Ta", 0.3526, 0.1503, 0.2793], ["O", 0.8914, 0.3985, 0.7198], ["O", 0.6854, 0.2893, 0.8102], ["O", 0.7379, 0.2862, 0.5716], ["O", 0.0657, 0.5633, 0.9336], ["Y", 0.7657, 0.9995, 0.039], ["O", 0.3877, 0.9545, 0.9411], ["O", 0.3374, 0.6121, 0.663], ["O", 0.09, 0.0163, 0.5684], ["Ta", 0.0977, 0.34, 0.148], ["O", 0.5652, 0.5165, 0.7648], ["O", 0.4451, 0.2498, 0.3558], ["Ta", 0.8282, 0.8679, 0.7298], ["O", 0.6094, 0.3192, 0.0662], ["O", 0.353, 0.4332, 0.4751], ["Y", 0.7458, 0.6737, 0.0142], ["O", 0.8195, 0.8098, 0.1292], ["O", 0.2047, 0.2492, 0.5136], ["O", 0.4942, 0.2676, 0.6486], ["O", 0.877, 0.1552, 0.9655], ["O", 0.1078, 0.0229, 0.918], ["O", 0.961, 0.2101, 0.5549], ["Ta", 0.2211, 0.5943, 0.0033], ["O", 0.1995, 0.4689, 0.1076], ["O", 0.7407, 0.5106, 0.5996], ["O", 0.8616, 0.6425, 0.4416], ["O", 0.1083, 0.1669, 0.115], ["Ta", 0.979, 0.8302, 0.1558], ["O", 0.4845, 0.7544, 0.8273], ["Y", 0.0743, 0.4242, 0.788], ["Ta", 0.1891, 0.4016, 0.4272], ["O", 0.8219, 0.5618, 0.1907], ["O", 0.6098, 0.4647, 0.3139], ["Ta", 0.3633, 0.259, 0.7457], ["O", 0.0542, 0.419, 0.5338], ["O", 0.4267, 0.2446, 0.8967], ["Ta", 0.5594, 0.6142, 0.2699], ["O", 0.2, 0.5788, 0.4217], ["Ta", 0.8834, 0.3582, 0.5496], ["Ta", 0.626, 0.0895, 0.3408], ["O", 0.8071, 0.9961, 0.6217], ["O", 0.7618, 0.5016, 0.9185], ["Ta", 0.5322, 0.917, 0.8745], ["O", 0.9787, 0.1433, 0.3275], ["O", 0.2602, 0.3855, 0.7415], ["O", 0.6266, 0.0942, 0.1476], ["O", 0.6459, 0.8439, 0.9766], ["O", 0.4658, 0.0285, 0.3065], ["O", 0.3982, 0.6324, 0.3057], ["Y", 0.2197, 0.8814, 0.9834], ["O", 0.0549, 0.2164, 0.7731], ["O", 0.5716, 0.9645, 0.7232], ["O", 0.2215, 0.0598, 0.3261], ["Y", 0.662, 0.1299, 0.6875], ["Y", 0.7464, 0.3665, 0.1967], ["Ta", 0.929, 0.5591, 0.3144], ["O", 0.387, 0.1746, 0.1183], ["O", 0.3613, 0.5389, 0.9277], ["O", 0.1588, 0.8964, 0.1685], ["O", 0.9937, 0.8443, 0.7207], ["O", 0.599, 0.12, 0.5003]]}, "run_times": ["r²SCAN and HSE06 on the channel's crystal in our DFT code (8 atoms): 8 s on 16 vCPUs (Intel Xeon).", "melt, quench and vibrations of the glass with PET-MAD, 6 runs (96 atoms): 1,650 to 1,811 s each on 4 vCPUs (AMD EPYC).", "r²SCAN relaxation of the glass in our DFT code, 6 runs (96 atoms): 253 to 549 s each on 16 vCPUs (AMD EPYC, Intel Xeon).", "levels of the glass in our DFT code, once with HSE06 and twice with dielectric-dependent PBE0, 6 runs (96 atoms): 205 to 773 s each on 16 vCPUs (AMD EPYC, Intel Xeon).", "melt and quench of the insulator on the channel with PET-MAD, 10 runs (276 atoms): 785 to 1,964 s each on 16 vCPUs (AMD EPYC, Intel Xeon).", "r²SCAN relaxation of the stack in our DFT code, 10 runs (372 atoms): 167 to 410 s each on 16 vCPUs (AMD EPYC, Intel Xeon)."]}